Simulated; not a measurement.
{"formula": "Zr(PO4)F", "space_group": "C2/c", "property": "shifts of the vibrations at Γ with pressure", "method": {"name": "harmonic modes at Γ, from force constants by perturbation theory in r²SCAN, in cells with 2% less and more volume, with the shape and atoms relaxed", "program": "The DFT code, with our own scripts for the modes and their slopes", "known_error": "In our tests on 14 insulators without moments, half of 62 measured slopes, all under 10 cm⁻¹ per GPa, were met within 0.4, and nine in ten within 1.1."}, "notes": ["A Grüneisen parameter is −d ln ν/d ln V, and a slope is that times the frequency over the bulk modulus, both at zero pressure and 0 K.", "In our tests, two codes' Grüneisen parameters differed by up to 0.15 for lines above 170 cm⁻¹, and mostly by up to 0.4 for those from 90 to 150, and none under 90 was compared. For a line near 90 cm⁻¹ that pressure softens fast, they were −5.9 and −4.4.", "Polar modes are taken at their transverse frequencies.", "The cell's angles change too, so the axes' changes needn't add up to the volume's.", "The remaining notes are on the crystal's structure and ground state.", "The gap in r²SCAN is typically 20 to 30% too narrow, by our tests."], "values": {"highest_mode_slope_cm-1_per_GPa": 4.6, "highest_mode_gruneisen_parameter": 0.14, "least_gruneisen_parameter_of_modes_from_50_cm-1": -1.5, "modes": [{"frequency_cm-1": 89, "symmetry": "Bu", "allowed_in": "infrared", "gruneisen_parameter": -1.2, "slope_cm-1_per_GPa": -3.2, "kinetic_energy_and_motion": "Zr 66%, O 23%"}, {"frequency_cm-1": 90, "symmetry": "Bg", "allowed_in": "Raman", "gruneisen_parameter": 1.8, "slope_cm-1_per_GPa": 4.8, "kinetic_energy_and_motion": "O 79%; turns PO₄ groups"}, {"frequency_cm-1": 125, "symmetry": "Bg", "allowed_in": "Raman", "gruneisen_parameter": 2.0, "slope_cm-1_per_GPa": 7.4, "kinetic_energy_and_motion": "O 56%, F 23%, P 20%; shifts PO₄ groups"}, {"frequency_cm-1": 142, "symmetry": "Ag", "allowed_in": "Raman", "gruneisen_parameter": 3.3, "slope_cm-1_per_GPa": 13.7, "kinetic_energy_and_motion": "O 99%; turns PO₄ groups"}, {"frequency_cm-1": 143, "symmetry": "Au", "allowed_in": "infrared", "gruneisen_parameter": -0.5, "slope_cm-1_per_GPa": -2.2, "kinetic_energy_and_motion": "O 79%; turns PO₄ groups"}, {"frequency_cm-1": 148, "symmetry": "Bu", "allowed_in": "infrared", "gruneisen_parameter": -0.1, "slope_cm-1_per_GPa": -0.2, "kinetic_energy_and_motion": "O 65%, Zr 25%"}, {"frequency_cm-1": 165, "symmetry": "Bu", "allowed_in": "infrared", "gruneisen_parameter": -1.5, "slope_cm-1_per_GPa": -7.0, "kinetic_energy_and_motion": "F 59%, O 36%"}, {"frequency_cm-1": 172, "symmetry": "Bg", "allowed_in": "Raman", "gruneisen_parameter": -0.74, "slope_cm-1_per_GPa": -3.7, "kinetic_energy_and_motion": "O 50%, F 42%"}, {"frequency_cm-1": 195, "symmetry": "Au", "allowed_in": "infrared", "gruneisen_parameter": 0.17, "slope_cm-1_per_GPa": 1.0, "kinetic_energy_and_motion": "F 46%, Zr 26%, O 23%"}, {"frequency_cm-1": 219, "symmetry": "Au", "allowed_in": "infrared", "gruneisen_parameter": -0.72, "slope_cm-1_per_GPa": -4.6, "kinetic_energy_and_motion": "Zr 79%, O 20%"}, {"frequency_cm-1": 220, "symmetry": "Bu", "allowed_in": "infrared", "gruneisen_parameter": -0.75, "slope_cm-1_per_GPa": -4.8, "kinetic_energy_and_motion": "O 49%, F 29%, Zr 21%"}, {"frequency_cm-1": 255, "symmetry": "Ag", "allowed_in": "Raman", "gruneisen_parameter": 0.29, "slope_cm-1_per_GPa": 2.1, "kinetic_energy_and_motion": "F 79%, O 16%"}, {"frequency_cm-1": 260, "symmetry": "Bu", "allowed_in": "infrared", "gruneisen_parameter": 0.56, "slope_cm-1_per_GPa": 4.3, "kinetic_energy_and_motion": "O 53%, Zr 47%"}, {"frequency_cm-1": 266, "symmetry": "Bg", "allowed_in": "Raman", "gruneisen_parameter": -0.01, "slope_cm-1_per_GPa": -0.1, "kinetic_energy_and_motion": "O 72%, F 26%"}, {"frequency_cm-1": 283, "symmetry": "Ag", "allowed_in": "Raman", "gruneisen_parameter": 0.56, "slope_cm-1_per_GPa": 4.7, "kinetic_energy_and_motion": "O 57%, P 26%, F 18%; shifts PO₄ groups"}, {"frequency_cm-1": 334, "symmetry": "Au", "allowed_in": "infrared", "gruneisen_parameter": 0.29, "slope_cm-1_per_GPa": 2.8, "kinetic_energy_and_motion": "Zr 52%, F 24%, O 20%"}, {"frequency_cm-1": 335, "symmetry": "Bu", "allowed_in": "infrared", "gruneisen_parameter": 0.89, "slope_cm-1_per_GPa": 8.7, "kinetic_energy_and_motion": "O 75%, Zr 24%; stretches Zr–O"}, {"frequency_cm-1": 348, "symmetry": "Au", "allowed_in": "infrared", "gruneisen_parameter": 0.61, "slope_cm-1_per_GPa": 6.2, "kinetic_energy_and_motion": "Zr 50%, O 33%"}, {"frequency_cm-1": 376, "symmetry": "Bg", "allowed_in": "Raman", "gruneisen_parameter": 0.79, "slope_cm-1_per_GPa": 8.6, "kinetic_energy_and_motion": "O 83%"}, {"frequency_cm-1": 397, "symmetry": "Ag", "allowed_in": "Raman", "gruneisen_parameter": 0.04, "slope_cm-1_per_GPa": 0.4, "kinetic_energy_and_motion": "O 98%; bends PO₄ groups"}, {"frequency_cm-1": 399, "symmetry": "Au", "allowed_in": "infrared", "gruneisen_parameter": 0.13, "slope_cm-1_per_GPa": 1.5, "kinetic_energy_and_motion": "O 77%, Zr 20%; bends PO₄ groups"}, {"frequency_cm-1": 408, "symmetry": "Bu", "allowed_in": "infrared", "gruneisen_parameter": 0.9, "slope_cm-1_per_GPa": 10.7, "kinetic_energy_and_motion": "F 88%; stretches Zr–F"}, {"frequency_cm-1": 428, "symmetry": "Au", "allowed_in": "infrared", "gruneisen_parameter": 0.02, "slope_cm-1_per_GPa": 0.3, "kinetic_energy_and_motion": "O 95%; bends PO₄ groups"}, {"frequency_cm-1": 436, "symmetry": "Ag", "allowed_in": "Raman", "gruneisen_parameter": 0.11, "slope_cm-1_per_GPa": 1.4, "kinetic_energy_and_motion": "O 97%; bends PO₄ groups"}, {"frequency_cm-1": 509, "symmetry": "Bg", "allowed_in": "Raman", "gruneisen_parameter": 0.73, "slope_cm-1_per_GPa": 10.8, "kinetic_energy_and_motion": "F 90%; stretches Zr–F"}, {"frequency_cm-1": 556, "symmetry": "Bg", "allowed_in": "Raman", "gruneisen_parameter": -0.14, "slope_cm-1_per_GPa": -2.3, "kinetic_energy_and_motion": "O 60%, P 40%; bends PO₄ groups"}, {"frequency_cm-1": 556, "symmetry": "Bu", "allowed_in": "infrared", "gruneisen_parameter": 0.06, "slope_cm-1_per_GPa": 1.0, "kinetic_energy_and_motion": "O 53%, P 38%; bends PO₄ groups"}, {"frequency_cm-1": 603, "symmetry": "Ag", "allowed_in": "Raman", "gruneisen_parameter": 0.15, "slope_cm-1_per_GPa": 2.7, "kinetic_energy_and_motion": "O 69%, P 30%; bends PO₄ groups"}, {"frequency_cm-1": 613, "symmetry": "Au", "allowed_in": "infrared", "gruneisen_parameter": 0.13, "slope_cm-1_per_GPa": 2.3, "kinetic_energy_and_motion": "O 66%, P 27%; bends PO₄ groups"}, {"frequency_cm-1": 613, "symmetry": "Bu", "allowed_in": "infrared", "gruneisen_parameter": 0.01, "slope_cm-1_per_GPa": 0.2, "kinetic_energy_and_motion": "O 64%, P 29%; bends PO₄ groups"}, {"frequency_cm-1": 631, "symmetry": "Bg", "allowed_in": "Raman", "gruneisen_parameter": 0.23, "slope_cm-1_per_GPa": 4.3, "kinetic_energy_and_motion": "O 64%, P 35%; bends PO₄ groups"}, {"frequency_cm-1": 977, "symmetry": "Bu", "allowed_in": "infrared", "gruneisen_parameter": 0.12, "slope_cm-1_per_GPa": 3.4, "kinetic_energy_and_motion": "O 61%, P 39%; stretches P–O antisymmetrically"}, {"frequency_cm-1": 998, "symmetry": "Au", "allowed_in": "infrared", "gruneisen_parameter": 0.14, "slope_cm-1_per_GPa": 4.0, "kinetic_energy_and_motion": "O 58%, P 41%; stretches P–O antisymmetrically"}, {"frequency_cm-1": 1013, "symmetry": "Ag", "allowed_in": "Raman", "gruneisen_parameter": 0.18, "slope_cm-1_per_GPa": 5.4, "kinetic_energy_and_motion": "O 64%, P 36%; stretches P–O antisymmetrically"}, {"frequency_cm-1": 1016, "symmetry": "Bg", "allowed_in": "Raman", "gruneisen_parameter": 0.27, "slope_cm-1_per_GPa": 8.0, "kinetic_energy_and_motion": "O 64%, P 36%; stretches P–O antisymmetrically"}, {"frequency_cm-1": 1024, "symmetry": "Bu", "allowed_in": "infrared", "gruneisen_parameter": 0.31, "slope_cm-1_per_GPa": 9.2, "kinetic_energy_and_motion": "O 58%, P 41%; stretches P–O antisymmetrically"}, {"frequency_cm-1": 1044, "symmetry": "Au", "allowed_in": "infrared", "gruneisen_parameter": 0.07, "slope_cm-1_per_GPa": 2.0, "kinetic_energy_and_motion": "O 98%; stretches P–O symmetrically"}, {"frequency_cm-1": 1070, "symmetry": "Ag", "allowed_in": "Raman", "gruneisen_parameter": 0.06, "slope_cm-1_per_GPa": 1.8, "kinetic_energy_and_motion": "O 99%; stretches P–O symmetrically"}, {"frequency_cm-1": 1152, "symmetry": "Bg", "allowed_in": "Raman", "gruneisen_parameter": 0.14, "slope_cm-1_per_GPa": 4.6, "kinetic_energy_and_motion": "O 64%, P 35%; stretches P–O antisymmetrically"}], "bulk_modulus_GPa": 34, "percent_change_of_axes_for_1_percent_of_volume": {"a": -0.16, "b": 0.89, "c": 0.22}}, "structure": {"cell": {"a": 7.717, "b": 7.373, "c": 7.715, "beta": 117.81}, "sites": [["Zr", "4c", 0.25, 0.25, 0], ["P", "4e", 0, 0.1303, 0.25], ["O", "8f", 0.0978, 0.2494, 0.1585], ["O", "8f", 0.1553, 0.0084, 0.408], ["F", "4e", 0, 0.6632, 0.25]], "relaxed_in": "r²SCAN", "starting_structure": "a guess, made by putting other elements into another crystal's structure, and relaxing or resizing it with learned potentials"}, "ground_state": {"method": "r²SCAN", "program": "dft", "energy_above_hull_meV_per_atom": 7, "magnetic_order": "none"}, "notes_on_the_results": {"notes": ["A separate calculation of its harmonic spectrum, by frozen waves, found no imaginary mode at its own wavevectors."]}, "run_times": {"this_property": ["r²SCAN relaxation in a fixed cell, 7 runs (14 atoms, 243 k-points): from 9 s (2 steps) to 27 s (5 steps) on 16 vCPUs (AMD EPYC), summing to 2.1 min.", "r²SCAN DFPT Γ-point phonons with their ground state, 3 runs (14 atoms, 45 k-points): 10 to 26 s each on 16 vCPUs, summing to 56 s.", "Together these used 48 vCPU-minutes."]}}